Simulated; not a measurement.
{"material": "amorphous Hf₀.₈Mg₀.₂O₁.₁N₀.₄₇ on Si", "family": "amorphous insulators on silicon, germanium and other cubic channels", "design": {"channel": "Si", "host": "Hf", "guest": "Mg", "share": 0.2, "nitrogen": 0.3}, "what": "one periodic stack of amorphous Hf₀.₈Mg₀.₂O₁.₁N₀.₄₇ and Si(001), with two interfaces", "formula": "Hf37Mg9N26O60Si88", "method": "A stack is periodic, with two abrupt interfaces on Si(001), and has no native oxide, interlayer, hydrogen or fixed charge. The insulator has just enough extra anions to take the electrons of the faces' cut bonds. The insulator was melted and quenched between the faces by the learned potential PET-MAD, with every mass set to 25 u, under restraints that keep the channel whole, its back bonds free of anions, the anions apart and the film unpolarised. Then r²SCAN relaxed it for up to about eight steps at one k-point, with the channel's inner planes held, and lined up the two sides by the potentials at their atoms. The insulator's edges are medians over 6 cells of the glass alone, which PET-MAD quenched and r²SCAN relaxed. They are from PBE0 with 1/ε∞ of exact exchange, in one snapshot of PET-MAD's zero-point and 300 K vibrations. The channel's edges are HSE06's at r²SCAN's lattice, with the valence edge raised as spin–orbit coupling raises r²SCAN's. The code is our DFT code, but for the channel's lattice and spin–orbit shift and the glass's ε∞, which are VASP's.", "check_against_measurements": {"summary": "This method failed its check, against internal photoemission from one group on 12 channels and photoemission from seven groups on silicon. Between channels, a change in the insulator's conduction edge over the channel's valence edge was 0.68 eV off (root mean square), where 0.5 was allowed and predicting no change gives 0.70. A change of insulator was 0.69 eV off for electrons, against 0.64, and 0.87 for holes, against 0.92. Without silica, both were about twice as far off as predicting no change. Against internal photoemission, the conduction edges of insulators other than silica lay 0.5 eV too low on silicon, on average, and 0.5 eV too high on germanium. Barriers for holes were 0.7 eV too high on average, and Al₂O₃'s and HfO₂'s on silicon 0.9 to 2.3 eV too high. Nine of the alloy channels weren't compared, SiGe among them. The channel's gap, which the barrier for electrons subtracts, is unchecked, as are the density, the permittivity and the bonds.", "properties": {}}, "caveats": ["The potential feels no long-range field, and it sets where the ions near the interface end up, and so the interface's dipole. Melting eight pairs again in r²SCAN moved their mean barriers by up to 0.7 eV, and the standard errors leave that out.", "A stack has a gap if r²SCAN gives it over 0.3 eV at its one k-point. The others are averaged in, and the mean is unsound if they are the majority.", "By our own rule, a cell is partly crystallised if its cations' strongest Bragg peak is over half a perfect crystal's. Glassy ones have 0.15 to 0.4 of it, and some lie between.", "The hybrid's gaps of these glasses can miss those of real films by about 2 eV either way. Silica's is 9.9 eV against a measured 8.9 (Afanas'ev and Stesmans, 2000)."], "against_photoemission": "This very pair wasn't compared. In the check's HfO₂ on Si, the insulator's conduction edge over the channel's valence edge is 0.65 eV below the median of 3 series of measurements (whose values span 0.1 eV), and the barrier for holes is 1.12 eV above the median of 6 series of measurements (whose values span 0.6 eV). In the check's Hf₀.₉Si₀.₁O₂ on Si, the insulator's conduction edge over the channel's valence edge is 0.25 eV below one group's measured value, and the barrier for holes is 0.63 eV above one group's measured value. Nitrogen moves the valence edge, and this design may miss by another amount.", "this_stack": {"electron_barrier_ev": 0.866, "hole_barrier_ev": 2.506, "r2scan_gap_at_one_k_point_ev": 1.095}, "mean_of_all_stacks": {"electron_barrier_ev": 1.216, "hole_barrier_ev": 2.153, "percent_with_a_gap": 80.0}, "partly_crystallised": false, "strongest_bragg_peak_of_the_cations": 0.291, "mean_atom_of_the_channel_faces": {"bonds_to_insulator_anions": 2.0, "bonds_to_insulator_cations": 0.062, "bonds_along_the_face": 0.0, "share_with_under_four_bonds": 0.0}, "largest_force_left_ev_angstrom": 0.273, "quench_ps": 14.1, "structure_from_learned_potential": {"lattice_angstrom": [[10.88, 0.0, 0.0], [0.0, 10.88, 0.0], [0.0, 0.0, 29.688]], "sites_fractional": [["Si", 0.0351, 0.9997, 0.4696], ["Si", 0.2148, 0.2324, 0.4596], ["Si", 0.0169, 0.5193, 0.4542], ["Si", 0.2226, 0.7342, 0.46], ["Si", 0.5228, 0.9955, 0.4636], ["Si", 0.7217, 0.2285, 0.4656], ["Si", 0.5278, 0.5189, 0.4575], ["Si", 0.72, 0.7384, 0.4529], ["Si", 0.1156, 0.3691, 0.4093], ["Si", 0.3752, 0.1234, 0.4194], ["Si", 0.1213, 0.8722, 0.4124], ["Si", 0.3735, 0.6258, 0.4157], ["Si", 0.6279, 0.369, 0.4137], ["Si", 0.8781, 0.1171, 0.4233], ["Si", 0.6178, 0.8757, 0.4072], ["Si", 0.8718, 0.6289, 0.4127], ["Si", 0.989, 0.2407, 0.3679], ["Si", 0.2516, 0.0006, 0.3691], ["Si", 0.9974, 0.7508, 0.3662], ["Si", 0.2511, 0.498, 0.3678], ["Si", 0.497, 0.2468, 0.3688], ["Si", 0.7557, 0.0031, 0.3688], ["Si", 0.492, 0.7466, 0.3656], ["Si", 0.7507, 0.4971, 0.3673], ["Si", 0.125, 0.125, 0.3207], ["Si", 0.375, 0.375, 0.3207], ["Si", 0.125, 0.625, 0.3207], ["Si", 0.375, 0.875, 0.3207], ["Si", 0.625, 0.125, 0.3207], ["Si", 0.875, 0.375, 0.3207], ["Si", 0.625, 0.625, 0.3207], ["Si", 0.875, 0.875, 0.3207], ["Si", 0.0, 0.0, 0.2749], ["Si", 0.25, 0.25, 0.2749], ["Si", 0.0, 0.5, 0.2749], ["Si", 0.25, 0.75, 0.2749], ["Si", 0.5, 0.0, 0.2749], ["Si", 0.75, 0.25, 0.2749], ["Si", 0.5, 0.5, 0.2749], ["Si", 0.75, 0.75, 0.2749], ["Si", 0.125, 0.375, 0.229], ["Si", 0.375, 0.125, 0.229], ["Si", 0.125, 0.875, 0.229], ["Si", 0.375, 0.625, 0.229], ["Si", 0.625, 0.375, 0.229], ["Si", 0.875, 0.125, 0.229], ["Si", 0.625, 0.875, 0.229], ["Si", 0.875, 0.625, 0.229], ["Si", 0.0, 0.25, 0.1832], ["Si", 0.25, 0.0, 0.1832], ["Si", 0.0, 0.75, 0.1832], ["Si", 0.25, 0.5, 0.1832], ["Si", 0.5, 0.25, 0.1832], ["Si", 0.75, 0.0, 0.1832], ["Si", 0.5, 0.75, 0.1832], ["Si", 0.75, 0.5, 0.1832], ["Si", 0.125, 0.125, 0.1374], ["Si", 0.375, 0.375, 0.1374], ["Si", 0.125, 0.625, 0.1374], ["Si", 0.375, 0.875, 0.1374], ["Si", 0.625, 0.125, 0.1374], ["Si", 0.875, 0.375, 0.1374], ["Si", 0.625, 0.625, 0.1374], ["Si", 0.875, 0.875, 0.1374], ["Si", 0.9986, 0.003, 0.0908], ["Si", 0.2466, 0.2539, 0.0915], ["Si", 0.9991, 0.5031, 0.092], ["Si", 0.2484, 0.7529, 0.0906], ["Si", 0.4991, 0.997, 0.0932], ["Si", 0.7441, 0.2605, 0.0908], ["Si", 0.4983, 0.5056, 0.0883], ["Si", 0.745, 0.754, 0.0902], ["Si", 0.1246, 0.3816, 0.0451], ["Si", 0.3751, 0.1249, 0.0502], ["Si", 0.1204, 0.8762, 0.0445], ["Si", 0.3779, 0.6391, 0.0421], ["Si", 0.6236, 0.3868, 0.0397], ["Si", 0.8775, 0.1386, 0.0478], ["Si", 0.6153, 0.8753, 0.0435], ["Si", 0.8778, 0.6332, 0.0464], ["Si", 0.9763, 0.2839, 0.9989], ["Si", 0.26, 0.9938, 0.0024], ["Si", 0.0146, 0.732, 0.9958], ["Si", 0.2314, 0.5281, 0.0015], ["Si", 0.518, 0.2218, 0.003], ["Si", 0.733, 0.0257, 0.0082], ["Si", 0.4682, 0.7888, 0.9893], ["Si", 0.7783, 0.5021, 0.9968], ["O", 0.3345, 0.3017, 0.7612], ["O", 0.9243, 0.9302, 0.6163], ["N", 0.1195, 0.4981, 0.6663], ["O", 0.2637, 0.8231, 0.502], ["Hf", 0.0974, 0.1259, 0.7452], ["O", 0.8078, 0.4675, 0.5999], ["Hf", 0.7428, 0.0506, 0.7323], ["O", 0.1612, 0.9999, 0.5716], ["N", 0.1293, 0.8063, 0.6319], ["O", 0.2858, 0.4728, 0.955], ["Hf", 0.6393, 0.3874, 0.8474], ["O", 0.0577, 0.9357, 0.8805], ["Mg", 0.3876, 0.7826, 0.5477], ["O", 0.6283, 0.6271, 0.4707], ["Mg", 0.709, 0.7685, 0.7064], ["O", 0.9006, 0.7451, 0.8304], ["N", 0.395, 0.8982, 0.6126], ["O", 0.2842, 0.7094, 0.901], ["Mg", 0.7354, 0.812, 0.8179], ["Hf", 0.7092, 0.325, 0.6401], ["O", 0.8762, 0.5398, 0.7584], ["O", 0.7498, 0.7871, 0.8888], ["N", 0.1538, 0.1011, 0.4865], ["N", 0.6318, 0.3528, 0.7022], ["N", 0.3578, 0.8946, 0.9719], ["O", 0.5761, 0.9138, 0.6999], ["O", 0.546, 0.4442, 0.9052], ["O", 0.8751, 0.3904, 0.9871], ["Hf", 0.382, 0.3715, 0.9134], ["N", 0.6046, 0.4573, 0.7867], ["Hf", 0.993, 0.8114, 0.5694], ["O", 0.0401, 0.5723, 0.8624], ["Hf", 0.3725, 0.2404, 0.6201], ["N", 0.4841, 0.9029, 0.8097], ["N", 0.1856, 0.0377, 0.9529], ["Hf", 0.4462, 0.8254, 0.8766], ["O", 0.3763, 0.3672, 0.6783], ["O", 0.639, 0.8441, 0.6245], ["O", 0.9657, 0.1754, 0.5457], ["O", 0.5656, 0.2202, 0.6086], ["N", 0.5643, 0.112, 0.7605], ["Hf", 0.2302, 0.9734, 0.6315], ["O", 0.8042, 0.9645, 0.9659], ["O", 0.75, 0.5296, 0.865], ["N", 0.7739, 0.2897, 0.8156], ["O", 0.8766, 0.2468, 0.6189], ["O", 0.3499, 0.1482, 0.5613], ["Hf", 0.5765, 0.0257, 0.6383], ["N", 0.2552, 0.0277, 0.7693], ["Hf", 0.1992, 0.6364, 0.6217], ["Hf", 0.8846, 0.3489, 0.5503], ["Hf", 0.2938, 0.2552, 0.8263], ["N", 0.4962, 0.9269, 0.5154], ["N", 0.3018, 0.4283, 0.8505], ["Hf", 0.24, 0.4349, 0.7236], ["O", 0.0751, 0.3688, 0.5806], ["N", 0.7358, 0.2849, 0.519], ["Hf", 0.9856, 0.8627, 0.6786], ["N", 0.0409, 0.7251, 0.7257], ["Hf", 0.5723, 0.0614, 0.8288], ["O", 0.0227, 0.2418, 0.9497], ["Hf", 0.7157, 0.6311, 0.6134], ["Hf", 0.4535, 0.5175, 0.5676], ["Hf", 0.8719, 0.914, 0.9097], ["Hf", 0.3848, 0.0859, 0.916], ["Mg", 0.4991, 0.5034, 0.6763], ["O", 0.8487, 0.6831, 0.6632], ["N", 0.4638, 0.2079, 0.855], ["Hf", 0.9577, 0.5677, 0.6961], ["O", 0.7476, 0.8282, 0.4953], ["Hf", 0.5195, 0.6189, 0.7843], ["O", 0.8295, 0.8966, 0.7164], ["Hf", 0.889, 0.1447, 0.8201], ["Hf", 0.8792, 0.6375, 0.8901], ["Hf", 0.652, 0.8576, 0.5508], ["Mg", 0.3031, 0.9978, 0.5199], ["Hf", 0.7623, 0.3886, 0.7535], ["O", 0.5616, 0.6847, 0.5691], ["N", 0.9045, 0.1332, 0.7501], ["O", 0.1328, 0.5121, 0.7697], ["O", 0.3747, 0.6207, 0.6467], ["Mg", 0.6159, 0.6106, 0.9109], ["O", 0.894, 0.0941, 0.8876], ["O", 0.6576, 0.7238, 0.768], ["O", 0.2149, 0.3243, 0.5064], ["N", 0.1862, 0.743, 0.8091], ["Mg", 0.5941, 0.1663, 0.5429], ["O", 0.6869, 0.0315, 0.5754], ["Hf", 0.2202, 0.5956, 0.8544], ["O", 0.2492, 0.2171, 0.8944], ["O", 0.6085, 0.6489, 0.6744], ["Mg", 0.2387, 0.7209, 0.7419], ["N", 0.4208, 0.1114, 0.675], ["O", 0.6126, 0.1182, 0.4771], ["O", 0.3521, 0.826, 0.7092], ["O", 0.5369, 0.9837, 0.8947], ["O", 0.0993, 0.0037, 0.6911], ["O", 0.1233, 0.2814, 0.7108], ["O", 0.8179, 0.7402, 0.5722], ["O", 0.372, 0.5771, 0.7415], ["Hf", 0.0141, 0.6544, 0.7896], ["O", 0.9908, 0.911, 0.5124], ["Hf", 0.1612, 0.5038, 0.5342], ["O", 0.586, 0.4697, 0.6168], ["Hf", 0.4275, 0.9677, 0.7461], ["N", 0.4343, 0.2304, 0.9558], ["O", 0.1278, 0.6317, 0.9868], ["O", 0.9722, 0.4525, 0.5029], ["O", 0.7121, 0.12, 0.6704], ["N", 0.9853, 0.7742, 0.9397], ["Hf", 0.0406, 0.3223, 0.648], ["Hf", 0.1815, 0.8545, 0.9268], ["Hf", 0.0839, 0.1304, 0.9035], ["O", 0.1794, 0.1914, 0.6268], ["O", 0.7665, 0.581, 0.9499], ["O", 0.5197, 0.7397, 0.9402], ["N", 0.0889, 0.1523, 0.8227], ["O", 0.8829, 0.3909, 0.6881], ["N", 0.1331, 0.6094, 0.4771], ["N", 0.2944, 0.9426, 0.8758], ["Hf", 0.1832, 0.9342, 0.8229], ["O", 0.4824, 0.4626, 0.5058], ["O", 0.6316, 0.1262, 0.9913], ["Mg", 0.8619, 0.0808, 0.5889], ["O", 0.0583, 0.6277, 0.5736], ["Hf", 0.1473, 0.1907, 0.5535], ["N", 0.2967, 0.6185, 0.5595], ["Hf", 0.468, 0.7786, 0.6577], ["Hf", 0.4802, 0.245, 0.7208], ["O", 0.7541, 0.0007, 0.8142], ["O", 0.5015, 0.6599, 0.8493], ["O", 0.3318, 0.3936, 0.5878]]}, "structure_after_r2scan": {"lattice_angstrom": [[10.88, 0.0, 0.0], [0.0, 10.88, 0.0], [0.0, 0.0, 29.688]], "sites_fractional": [["Si", 0.0355, 0.9929, 0.4702], ["Si", 0.2188, 0.2223, 0.4601], ["Si", 0.0211, 0.5126, 0.4522], ["Si", 0.2273, 0.7257, 0.4584], ["Si", 0.5269, 0.9935, 0.4641], ["Si", 0.7233, 0.2276, 0.4637], ["Si", 0.5318, 0.517, 0.4522], ["Si", 0.7247, 0.7358, 0.4507], ["Si", 0.1194, 0.3608, 0.4093], ["Si", 0.3788, 0.1195, 0.4196], ["Si", 0.1231, 0.8683, 0.413], ["Si", 0.3757, 0.6236, 0.4135], ["Si", 0.631, 0.3653, 0.4109], ["Si", 0.8814, 0.1147, 0.4237], ["Si", 0.6208, 0.8756, 0.4069], ["Si", 0.8766, 0.6264, 0.4118], ["Si", 0.9891, 0.239, 0.3674], ["Si", 0.2511, 0.9993, 0.3691], ["Si", 0.9988, 0.7509, 0.3656], ["Si", 0.2501, 0.4957, 0.3672], ["Si", 0.4965, 0.2446, 0.3678], ["Si", 0.7568, 0.0036, 0.3683], ["Si", 0.4941, 0.7476, 0.3649], ["Si", 0.7526, 0.4976, 0.3663], ["Si", 0.125, 0.125, 0.3207], ["Si", 0.375, 0.375, 0.3207], ["Si", 0.125, 0.625, 0.3207], ["Si", 0.375, 0.875, 0.3207], ["Si", 0.625, 0.125, 0.3207], ["Si", 0.875, 0.375, 0.3207], ["Si", 0.625, 0.625, 0.3207], ["Si", 0.875, 0.875, 0.3207], ["Si", 0.0, 0.0, 0.2749], ["Si", 0.25, 0.25, 0.2749], ["Si", 0.0, 0.5, 0.2749], ["Si", 0.25, 0.75, 0.2749], ["Si", 0.5, 0.0, 0.2749], ["Si", 0.75, 0.25, 0.2749], ["Si", 0.5, 0.5, 0.2749], ["Si", 0.75, 0.75, 0.2749], ["Si", 0.125, 0.375, 0.229], ["Si", 0.375, 0.125, 0.229], ["Si", 0.125, 0.875, 0.229], ["Si", 0.375, 0.625, 0.229], ["Si", 0.625, 0.375, 0.229], ["Si", 0.875, 0.125, 0.229], ["Si", 0.625, 0.875, 0.229], ["Si", 0.875, 0.625, 0.229], ["Si", 0.0, 0.25, 0.1832], ["Si", 0.25, 0.0, 0.1832], ["Si", 0.0, 0.75, 0.1832], ["Si", 0.25, 0.5, 0.1832], ["Si", 0.5, 0.25, 0.1832], ["Si", 0.75, 0.0, 0.1832], ["Si", 0.5, 0.75, 0.1832], ["Si", 0.75, 0.5, 0.1832], ["Si", 0.125, 0.125, 0.1374], ["Si", 0.375, 0.375, 0.1374], ["Si", 0.125, 0.625, 0.1374], ["Si", 0.375, 0.875, 0.1374], ["Si", 0.625, 0.125, 0.1374], ["Si", 0.875, 0.375, 0.1374], ["Si", 0.625, 0.625, 0.1374], ["Si", 0.875, 0.875, 0.1374], ["Si", 0.9985, 0.0032, 0.0908], ["Si", 0.2469, 0.2547, 0.0917], ["Si", 0.0025, 0.5009, 0.0917], ["Si", 0.2501, 0.7498, 0.0907], ["Si", 0.5005, 0.9958, 0.0934], ["Si", 0.7476, 0.2583, 0.0905], ["Si", 0.499, 0.5053, 0.0883], ["Si", 0.7468, 0.7527, 0.0905], ["Si", 0.1289, 0.3822, 0.0431], ["Si", 0.3771, 0.1265, 0.0512], ["Si", 0.121, 0.8733, 0.0452], ["Si", 0.3796, 0.6382, 0.0405], ["Si", 0.6267, 0.3865, 0.0403], ["Si", 0.8814, 0.1381, 0.0459], ["Si", 0.6204, 0.876, 0.0436], ["Si", 0.8793, 0.6307, 0.0468], ["Si", 0.9808, 0.2847, 0.9975], ["Si", 0.262, 0.993, 0.0052], ["Si", 0.015, 0.7295, 0.9961], ["Si", 0.2335, 0.5296, 0.9981], ["Si", 0.5224, 0.2218, 0.0045], ["Si", 0.7355, 0.0266, 0.0069], ["Si", 0.4741, 0.7913, 0.9911], ["Si", 0.7818, 0.4985, 0.9971], ["O", 0.3306, 0.2859, 0.7598], ["O", 0.9091, 0.9291, 0.6241], ["N", 0.1286, 0.4961, 0.6636], ["O", 0.2699, 0.8062, 0.5025], ["Hf", 0.1184, 0.1182, 0.745], ["O", 0.8222, 0.4629, 0.5988], ["Hf", 0.7541, 0.0352, 0.7391], ["O", 0.1174, 0.9879, 0.5752], ["N", 0.1045, 0.7989, 0.6353], ["O", 0.2811, 0.48, 0.9485], ["Hf", 0.6407, 0.3697, 0.8493], ["O", 0.065, 0.9314, 0.8816], ["Mg", 0.3979, 0.7571, 0.5455], ["O", 0.6311, 0.6245, 0.4665], ["Mg", 0.7143, 0.746, 0.7112], ["O", 0.8991, 0.7391, 0.8304], ["N", 0.3388, 0.8205, 0.6108], ["O", 0.2895, 0.7155, 0.9062], ["Mg", 0.7284, 0.8029, 0.8185], ["Hf", 0.7244, 0.3218, 0.6438], ["O", 0.8702, 0.5477, 0.759], ["O", 0.7494, 0.7838, 0.889], ["N", 0.1613, 0.088, 0.4873], ["N", 0.6324, 0.3505, 0.7041], ["N", 0.3661, 0.9017, 0.9733], ["O", 0.5969, 0.9083, 0.7022], ["O", 0.552, 0.4389, 0.9067], ["O", 0.8765, 0.3871, 0.9841], ["Hf", 0.3892, 0.3662, 0.9141], ["N", 0.6005, 0.447, 0.7905], ["Hf", 0.9933, 0.8186, 0.5739], ["O", 0.0384, 0.5639, 0.8646], ["Hf", 0.3745, 0.2171, 0.6235], ["N", 0.5038, 0.8956, 0.8143], ["N", 0.1904, 0.0371, 0.9544], ["Hf", 0.4536, 0.8241, 0.8801], ["O", 0.3814, 0.3506, 0.6768], ["O", 0.5907, 0.8628, 0.6176], ["O", 0.9679, 0.1741, 0.5423], ["O", 0.5841, 0.2057, 0.6119], ["N", 0.571, 0.1034, 0.7635], ["Hf", 0.2184, 0.9565, 0.6284], ["O", 0.8011, 0.9681, 0.9626], ["O", 0.7527, 0.522, 0.8655], ["N", 0.7837, 0.2854, 0.8121], ["O", 0.885, 0.2425, 0.6176], ["O", 0.3297, 0.0874, 0.5755], ["Hf", 0.607, 0.0317, 0.6439], ["N", 0.2691, 0.0101, 0.7711], ["Hf", 0.2208, 0.6528, 0.6196], ["Hf", 0.8892, 0.346, 0.5484], ["Hf", 0.3042, 0.2545, 0.8271], ["N", 0.5003, 0.9214, 0.5156], ["N", 0.3034, 0.4276, 0.85], ["Hf", 0.242, 0.4283, 0.7203], ["O", 0.0819, 0.3652, 0.5782], ["N", 0.7393, 0.2893, 0.5164], ["Hf", 0.9858, 0.8661, 0.6841], ["N", 0.049, 0.7283, 0.7303], ["Hf", 0.5839, 0.0613, 0.8328], ["O", 0.0327, 0.2455, 0.9482], ["Hf", 0.7283, 0.6193, 0.6132], ["Hf", 0.4752, 0.4937, 0.5634], ["Hf", 0.8747, 0.9112, 0.9086], ["Hf", 0.3854, 0.0749, 0.924], ["Mg", 0.5076, 0.4907, 0.6742], ["O", 0.8537, 0.6716, 0.666], ["N", 0.4876, 0.2234, 0.8527], ["Hf", 0.9757, 0.5662, 0.6994], ["O", 0.7503, 0.8198, 0.4946], ["Hf", 0.5083, 0.6045, 0.7897], ["O", 0.829, 0.8764, 0.7245], ["Hf", 0.9062, 0.1448, 0.82], ["Hf", 0.8751, 0.6312, 0.8905], ["Hf", 0.6586, 0.8556, 0.5503], ["Mg", 0.3087, 0.9786, 0.5195], ["Hf", 0.76, 0.3971, 0.7552], ["O", 0.5765, 0.6698, 0.5675], ["N", 0.9309, 0.0988, 0.7533], ["O", 0.1106, 0.501, 0.7591], ["O", 0.3767, 0.6052, 0.6549], ["Mg", 0.6153, 0.6062, 0.9116], ["O", 0.9061, 0.0927, 0.8866], ["O", 0.6437, 0.7071, 0.7699], ["O", 0.2195, 0.3103, 0.5074], ["N", 0.1954, 0.7264, 0.8146], ["Mg", 0.6211, 0.1642, 0.5454], ["O", 0.7097, 0.0263, 0.5744], ["Hf", 0.22, 0.5899, 0.865], ["O", 0.2664, 0.209, 0.8949], ["O", 0.6129, 0.6485, 0.6699], ["Mg", 0.243, 0.712, 0.7448], ["N", 0.4406, 0.0948, 0.6761], ["O", 0.6174, 0.1156, 0.4781], ["O", 0.3707, 0.8096, 0.7154], ["O", 0.5388, 0.987, 0.8981], ["O", 0.1157, 0.0, 0.6901], ["O", 0.1248, 0.2739, 0.7086], ["O", 0.8162, 0.7458, 0.576], ["O", 0.3647, 0.5615, 0.7466], ["Hf", 0.0191, 0.6476, 0.7925], ["O", 0.9858, 0.905, 0.5119], ["Hf", 0.1604, 0.5041, 0.5338], ["O", 0.6017, 0.4571, 0.6172], ["Hf", 0.4451, 0.9532, 0.7505], ["N", 0.4354, 0.2312, 0.9577], ["O", 0.13, 0.6338, 0.9832], ["O", 0.9735, 0.45, 0.5011], ["O", 0.7366, 0.121, 0.6786], ["N", 0.9849, 0.777, 0.9408], ["Hf", 0.0456, 0.3251, 0.6468], ["Hf", 0.1807, 0.8522, 0.9306], ["Hf", 0.0942, 0.1303, 0.9035], ["O", 0.1793, 0.1958, 0.6265], ["O", 0.7667, 0.5789, 0.9505], ["O", 0.5253, 0.7404, 0.9422], ["N", 0.1069, 0.153, 0.8244], ["O", 0.8836, 0.3921, 0.6879], ["N", 0.141, 0.5984, 0.4738], ["N", 0.3009, 0.9414, 0.8774], ["Hf", 0.1901, 0.9243, 0.8253], ["O", 0.4889, 0.4572, 0.4998], ["O", 0.6331, 0.1262, 0.9896], ["Mg", 0.8811, 0.0759, 0.5887], ["O", 0.0745, 0.6404, 0.57], ["Hf", 0.1466, 0.1809, 0.554], ["N", 0.3128, 0.5854, 0.5608], ["Hf", 0.4661, 0.7703, 0.6586], ["Hf", 0.4867, 0.2345, 0.7229], ["O", 0.7623, 0.0002, 0.8162], ["O", 0.5026, 0.6549, 0.854], ["O", 0.3888, 0.3419, 0.5778]]}, "definitions": "The barrier for holes is the channel's valence edge less the insulator's, and that for electrons is the insulator's conduction edge less the channel's. By our own rule, the glass's valence edge passes over one filled level for every 20 anions, which in oxides usually puts it 0.2 to 0.7 eV under the highest, and with nitrogen can put it further. Its conduction edge passes over up to as many empty levels that are spread over fewer than ten atoms.", "run_times": ["r²SCAN and HSE06 on the channel's crystal in our DFT code (8 atoms): 26 s on 16 vCPUs (Intel Xeon).", "melt, quench and vibrations of the glass with PET-MAD, 6 runs (103 atoms): 2,665 to 5,043 s each on 4 vCPUs (AMD EPYC).", "r²SCAN relaxation of the glass in our DFT code, 6 runs (103 atoms): 160 to 564 s each on 16 vCPUs (AMD EPYC, Intel Xeon).", "levels of the glass in our DFT code, once with HSE06 and twice with dielectric-dependent PBE0, 6 runs (103 atoms): 505 to 885 s each on 16 vCPUs (AMD EPYC, Intel Xeon).", "melt and quench of the insulator on the channel with PET-MAD, 10 runs (220 atoms): 639 to 3,434 s each on 16 vCPUs (AMD EPYC, Intel Xeon).", "r²SCAN relaxation of the stack in our DFT code, 10 runs (220 atoms): 149 to 372 s each on 16 vCPUs (AMD EPYC, Intel Xeon)."]}